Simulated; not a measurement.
{"formula": "EuRh2P2", "space_group": "I4/mmm", "property": "magnetic moments under pressure", "method": {"name": "r²SCAN, from cells of slightly less and more volume with the shape and atoms relaxed, at 0 K", "program": "dft", "known_error": "In our tests of r²SCAN on three strongly magnetic metals, the net moment's fall with pressure was within 12% of the measured one in two of them, but three times too small in YFe₂, and in 29 crystals whose d ln m/d ln V was 1 or more, another meta-GGA found no magnetic order in half, and typically differed by a factor of two in the rest."}, "notes": ["The remaining notes are on the crystal's structure and ground state.", "A real form can lie above another if it is made at high pressure or temperature. DFT can also misrank two forms, as r²SCAN puts rutile above anatase, and hcp Co above bcc.", "r²SCAN can make the volume of a compound of divalent Eu 5% too small.", "r²SCAN puts europium's filled 4f states too high, which often closes a gap.", "r²SCAN can choose the wrong magnetic order in a metal."], "caution": "Some of these results are doubtful; see the notes after them.", "values": {"log_moment_slope_with_log_volume": 0.06, "hydrostatic_bulk_modulus_GPa": 146}, "structure": {"cell": {"a": 4.014, "c": 9.911}, "sites": [["Eu", "2a", 0, 0, 0], ["Rh", "4d", 0, 0.5, 0.25], ["P", "4e", 0, 0, 0.3846]], "relaxed_in": "r²SCAN", "starting_structure": "a calculated one from the Materials Project"}, "ground_state": {"method": "r²SCAN", "program": "dft", "energy_above_hull_meV_per_atom": 70, "magnetic_order": "antiferromagnetic"}, "notes_on_the_results": {"notes": ["With 2% less and more volume (steps of 0.02 in ln V), and the shape and atoms relaxed, in the same magnetic order, the pressure changes by +3.09 and −2.73 GPa, which is a bulk modulus of 146 GPa. Each 1% of volume changes a by 0.33% and c by 0.34%.", "The integral of the spin density's size, which is 1.40 μB per atom, changes by −0.11% when squeezed and by +0.12% when stretched, so d ln m/d ln V is 0.06.", "Its elastic constants didn't settle whether the structure is mechanically stable, and these results are for it with its symmetry kept.", "The remaining notes are on the crystal's structure and ground state.", "The crystal lies 70 meV per atom above another structure of this formula, one built by analogy with a form of EuIr₂P₂, in space group P3_221."]}, "run_times": {"this_property": ["r²SCAN relaxation in a fixed cell, 5 runs (10 atoms, 576 k-points, spin-polarised): from 28 s (2 steps) to 47 s (3 steps) on 16 vCPUs (AMD EPYC), summing to 2.9 min."]}}